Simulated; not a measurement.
{"series": "CH2C(CH)N* → CHC(CH)N* + H*, on the clean faces of conductors", "what_changes": "the face", "about": "These values are gathered from the members' own records, and the series may have further members that aren't given here. A pair of members is compared in the methods that have both. The methods disagree on it if two put it in opposite orders, each by more than any stated margin, and it's otherwise too close to tell if one is within that margin. Signs are counted likewise. A percentage is null where the mean size is within the margin. Agreement between methods doesn't show that they're right.", "quantities": [{"quantity": "the reaction's energy, in eV", "methods_and_checks": ["Plane-wave PAW DFT. rev-vdW-DF2 made the structures and vibrations, from starts that learned potentials proposed, and r²SCAN+rVV10, optB88-vdW and RPBE are single points on those structures. optB88-vdW is close kin to rev-vdW-DF2, so their agreement shows little, and RPBE has no dispersion, so it binds large fragments too weakly. A star marks what is adsorbed. Each fragment is alone in its cell on a clean face, where a film that grows is crowded and rough. Energies are electronic, with no zero-point energy unless they say so. Against 9 binding energies of H, O and small molecules on Ru, Rh and Ir, derived from measurements, the mean absolute error was 0.33 eV (29% of the mean size) in rev-vdW-DF2, 0.49 (43%) in r²SCAN+rVV10, 0.33 (29%) in optB88-vdW and 0.29 (25%) in RPBE. In rev-vdW-DF2, all of them were too strong. RPBE's error is mostly that of NH₃ and two alkanes, which it binds too weakly or not at all. In rev-vdW-DF2, 7 differences between them of over 0.2 eV (0.61 on average) were 25% off, and 100% had the right sign. So rev-vdW-DF2 missed our pass mark (0.2 eV and 25%, with differences under 50% off and 85% right in sign). Trends between faces are barely tested. No measured case had a halogen, a precursor or a large ligand, or was on Mo or a compound."], "members": [{"member": "CoSi₂(110)", "rev-vdW-DF2": 0.32, "r²SCAN+rVV10": 0.28, "optB88-vdW": 0.33, "RPBE": 0.36}, {"member": "CoSi₂(111)", "rev-vdW-DF2": 0.56, "r²SCAN+rVV10": 0.43, "optB88-vdW": 0.64, "RPBE": 0.63}, {"member": "Mo(111)", "rev-vdW-DF2": -0.22, "r²SCAN+rVV10": -0.26, "optB88-vdW": -0.17, "RPBE": -0.18}], "agreement": {"margin": 0.05, "all methods but RPBE": {"on_each_member's_sign": {"agree": 3, "disagree": 0}, "on_each_pair's_order": {"agree": 3, "disagree": 0}}, "all methods": {"on_each_member's_sign": {"agree": 3, "disagree": 0}, "on_each_pair's_order": {"agree": 3, "disagree": 0}}, "r²SCAN+rVV10 against rev-vdW-DF2": {"on_each_member's_sign": {"agree": 3, "disagree": 0}, "on_each_pair's_order": {"agree": 3, "disagree": 0}, "mean_difference": -0.07, "mean_absolute_difference_as_percent_of_the_mean_size": 19.1, "mean_absolute_difference_in_changes_between_members_as_percent_of_their_mean_size": 11.5}, "optB88-vdW against rev-vdW-DF2": {"on_each_member's_sign": {"agree": 3, "disagree": 0}, "on_each_pair's_order": {"agree": 3, "disagree": 0}, "mean_difference": 0.0467, "mean_absolute_difference_as_percent_of_the_mean_size": 12.7, "mean_absolute_difference_in_changes_between_members_as_percent_of_their_mean_size": 9.0}, "RPBE against rev-vdW-DF2": {"on_each_member's_sign": {"agree": 3, "disagree": 0}, "on_each_pair's_order": {"agree": 3, "disagree": 0}, "mean_difference": 0.05, "mean_absolute_difference_as_percent_of_the_mean_size": 13.6, "mean_absolute_difference_in_changes_between_members_as_percent_of_their_mean_size": 3.8}}}, {"quantity": "the barrier, as the rise from the reactants to the highest of them, the top and the products, in eV", "methods_and_checks": ["Plane-wave PAW DFT. rev-vdW-DF2 made the structures and vibrations, from starts that learned potentials proposed, and r²SCAN+rVV10, optB88-vdW and RPBE are single points on those structures. optB88-vdW is close kin to rev-vdW-DF2, so their agreement shows little, and RPBE has no dispersion, so it binds large fragments too weakly. A star marks what is adsorbed. Each fragment is alone in its cell on a clean face, where a film that grows is crowded and rough. Energies are electronic, with no zero-point energy unless they say so. Against 15 barriers of small molecules on Ru, Rh, Ir and NiAl, derived from measurements (three are those of functionals that match molecular beams, one of them RPBE), the mean absolute error was 0.41 eV (46% of the mean size) in rev-vdW-DF2, 0.50 (55%) in r²SCAN+rVV10, 0.35 (39%) in optB88-vdW and 0.16 (18%) in RPBE. On average rev-vdW-DF2 put the 7 from the gas 0.56 eV (77%) too low, the 5 splittings on the surface 0.29 eV (31%) too low and the 3 recombinations 0.28 eV (22%) too high. In rev-vdW-DF2, 29 differences between them of over 0.2 eV (0.87 on average) were 58% off, and 86% had the right sign. So rev-vdW-DF2 missed our pass mark (0.2 eV and 25%, with differences under 50% off and 85% right in sign). RPBE met it. Trends between faces are barely tested. No measured case had a halogen, a precursor or a large ligand, or was on Mo or a silicide."], "members": [{"member": "CoSi₂(110)", "rev-vdW-DF2": 0.62, "r²SCAN+rVV10": 0.67, "optB88-vdW": 0.66, "RPBE": 0.68}, {"member": "CoSi₂(111)", "rev-vdW-DF2": 1.05, "r²SCAN+rVV10": 0.95, "optB88-vdW": 1.17, "RPBE": 1.15}, {"member": "Mo(111)", "rev-vdW-DF2": 0.84, "r²SCAN+rVV10": 0.92, "optB88-vdW": 0.94, "RPBE": 0.92}], "agreement": {"margin": 0.05, "all methods but RPBE": {"on_each_member's_sign": {"agree": 3, "disagree": 0}, "on_each_pair's_order": {"agree": 2, "disagree": 0, "too_close_to_tell": 1}}, "all methods": {"on_each_member's_sign": {"agree": 3, "disagree": 0}, "on_each_pair's_order": {"agree": 2, "disagree": 0, "too_close_to_tell": 1}}, "r²SCAN+rVV10 against rev-vdW-DF2": {"on_each_member's_sign": {"agree": 3, "disagree": 0}, "on_each_pair's_order": {"agree": 2, "disagree": 0, "too_close_to_tell": 1}, "mean_difference": 0.01, "mean_absolute_difference_as_percent_of_the_mean_size": 9.2, "mean_absolute_difference_in_changes_between_members_as_percent_of_their_mean_size": 41.9}, "optB88-vdW against rev-vdW-DF2": {"on_each_member's_sign": {"agree": 3, "disagree": 0}, "on_each_pair's_order": {"agree": 3, "disagree": 0}, "mean_difference": 0.0867, "mean_absolute_difference_as_percent_of_the_mean_size": 10.4, "mean_absolute_difference_in_changes_between_members_as_percent_of_their_mean_size": 18.6}, "RPBE against rev-vdW-DF2": {"on_each_member's_sign": {"agree": 3, "disagree": 0}, "on_each_pair's_order": {"agree": 3, "disagree": 0}, "mean_difference": 0.08, "mean_absolute_difference_as_percent_of_the_mean_size": 9.6, "mean_absolute_difference_in_changes_between_members_as_percent_of_their_mean_size": 9.3}}}]}